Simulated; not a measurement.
{"formula": "Y4ZnSeS2", "space_group": "P2/m", "property": "orbital make-up of the electronic states", "method": {"name": "r²SCAN, with Löwdin's projections of the states", "program": "our DFT code", "known_error": "In our tests on 61 crystals, our DFT code and VASP agreed within 0.05 eV on a centre and 1 point on a share nine times in ten, but another choice of orbitals often changes a share by 10 to 60% of itself, and typically moves a centre by 0.1 eV, or by 0.3 for an early metal's d and 0.7 for a metal's p."}, "notes": ["Our DFT code projects the states on free atoms' orbitals, made orthogonal by Löwdin's method, and our own script averages over energy, so counts and shares are approximate.", "A shell's centre is the mean energy of the middle 80% of its filled states, over all its element's atoms, and its marks are the means around their 10% and 90% points. Its count includes its share of the bonds, so a formally empty shell has one too.", "In our tests against measurement (in arXiv:1505.05245 and arXiv:2007.11150), r²SCAN put the d states of Zn and Cd 1.6 to 3.2 eV too high.", "Energies are from the Fermi level, and states are counted down to −17 eV. A shell may have gaps between its marks, so its centre is a mean and needn't be a level. Weight in a distant band can pull a mark far out, and the centre too.", "Densities of states are of both spins, and are converged to about 5%, except beside narrow peaks and in dips. Those at the Fermi level are averaged over about 0.1 eV, so beside a steep edge they take in its tail.", "The rest of the states lies in shells that aren't named, such as most elements' outer s, or in no orbital, as between the atoms. Most metals' empty p shells aren't projected on, so their neighbours' counts and shares take in part of that weight.", "The d shell of Y is wide enough to take in part of the neighbours' states, so its weight in the filled states and at the Fermi level can be too high.", "These states are calculated without spin–orbit coupling, which would split Se 4p."], "values": {"filled_shells": {"Y 4d": {"electrons_per_atom": 2.3, "centre_eV": -2.86, "lower_mark_eV": null, "upper_mark_eV": -0.3}, "Zn 3d": {"electrons_per_atom": 9.9, "centre_eV": -7.24, "lower_mark_eV": -7.3, "upper_mark_eV": -7.2}, "Se 4p": {"electrons_per_atom": 4.6, "centre_eV": -4.7, "lower_mark_eV": -5.9, "upper_mark_eV": -3.9}, "S 3p": {"electrons_per_atom": 4.7, "centre_eV": -5.11, "lower_mark_eV": -6.1, "upper_mark_eV": -4.2}}, "states_at_the_fermi_level_per_eV_per_atom": 0.36, "mean_states_per_eV_per_atom_in_ranges_from_the_fermi_level": {"−1.5 to 0 eV": 0.5, "−0.3 to 0 eV": 0.44, "0 to 0.3 eV": 0.34, "0 to 1.5 eV": 0.46}, "shares_at_the_fermi_level_percent": {"Y 4d": 74, "S 3p": 5, "Se 4p": 2, "the rest": 18}, "states_at_the_fermi_level_per_eV_per_atom_of_its_element": {"Y 4d": 0.54, "Zn 3d": 0.01, "Se 4p": 0.064, "S 3p": 0.075}}, "structure": {"cell": {"a": 7.012, "b": 3.928, "c": 6.995, "beta": 108.59}, "sites": [["Y", "2m", 0.2393, 0, 0.7426], ["Y", "2n", 0.2487, 0.5, 0.2549], ["Zn", "1a", 0, 0, 0], ["Se", "1e", 0.5, 0.5, 0], ["S", "1f", 0, 0.5, 0.5], ["S", "1g", 0.5, 0, 0.5]], "relaxed_in": "r²SCAN", "starting_structure": "a calculated one from the Alexandria database"}, "ground_state": {"method": "r²SCAN", "program": "our DFT code", "energy_above_hull_meV_per_atom": 34, "magnetic_order": "none"}, "notes_on_the_results": {"notes": ["Part of Y 4d lies far down, among the s bands, which pull its lower mark down to −8.9 eV, so that isn't given as a value.", "Within 1.5 eV of the Fermi level the density of states, per eV and atom and averaged over about 0.1 eV, is highest (0.70) at −1.00 eV. It stays above half of that from −1.28 to +0.13 eV. Within 1.5 eV of the Fermi level it is lowest (0.084) at the lower end of that range."]}, "run_times": {"this_property": ["Our DFT code, r²SCAN single point with density of states (8 atoms, 324 k-points, 1,700-point k-mesh for the density of states): 29 s on 16 vCPUs (AMD EPYC)."]}}